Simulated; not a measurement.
{"formula": "Hf2ON2", "space_group": "P1", "property": "effective masses", "method": {"name": "r²SCAN without spin–orbit coupling or phonons, as the bare bands' conductivity masses, averaged over each edge's carriers at 300 K", "program": "The DFT code and BoltzTraP2 26.3.1", "known_error": "In our tests against HSE06 with spin–orbit coupling, r²SCAN's mean masses were 8% off for the electrons of 12 semiconductors and 13% off for the holes of nine, which were mostly too light."}, "notes": ["A carrier's mass is the harmonic mean over directions.", "The distance to the next band is the least at one k-point, among the states within 0.1 eV of the edge.", "Coordinates of k are in the reciprocal axes of the conventional cell.", "The remaining notes are on the crystal's structure and ground state.", "The gap in r²SCAN is typically 20 to 30% too narrow, by our tests."], "structure": {"cell": {"a": 8.692, "b": 8.702, "c": 8.705, "alpha": 109.54, "beta": 109.41, "gamma": 109.31}, "sites": [["Hf", "1a", 0, 0, 0], ["Hf", "1a", 0.0002, 0.4879, 0.497], ["Hf", "1a", 0.032, 0.7676, 0.3163], ["Hf", "1a", 0.2169, 0.7326, 0.03], ["Hf", "1a", 0.2413, 0.5242, 0.2772], ["Hf", "1a", 0.2448, 0.0278, 0.7818], ["Hf", "1a", 0.2865, 0.3187, 0.5285], ["Hf", "1a", 0.4685, 0.2746, 0.2464], ["Hf", "1a", 0.5013, 0.0604, 0.5618], ["Hf", "1a", 0.5041, 0.552, 0.059], ["Hf", "1a", 0.5346, 0.7651, 0.8109], ["Hf", "1a", 0.7181, 0.2423, 0.0348], ["Hf", "1a", 0.7454, 0.5043, 0.7716], ["Hf", "1a", 0.7649, 0.0345, 0.2818], ["Hf", "1a", 0.7951, 0.8094, 0.5278], ["Hf", "1a", 0.9764, 0.2831, 0.7531], ["O", "1a", 0.2468, 0.0622, 0.5514], ["O", "1a", 0.2661, 0.9864, 0.016], ["O", "1a", 0.4724, 0.976, 0.7654], ["O", "1a", 0.4737, 0.8029, 0.0368], ["O", "1a", 0.5311, 0.5584, 0.3357], ["O", "1a", 0.702, 0.0085, 0.5033], ["O", "1a", 0.7346, 0.7462, 0.7268], ["O", "1a", 0.9818, 0.7715, 0.0522], ["N", "1a", 0.0165, 0.7563, 0.5538], ["N", "1a", 0.0204, 0.0654, 0.7915], ["N", "1a", 0.0254, 0.2447, 0.5177], ["N", "1a", 0.207, 0.2504, 0.2416], ["N", "1a", 0.226, 0.4827, 0.0092], ["N", "1a", 0.2884, 0.5734, 0.5521], ["N", "1a", 0.2961, 0.8005, 0.3135], ["N", "1a", 0.4857, 0.2937, 0.0072], ["N", "1a", 0.5178, 0.5204, 0.8175], ["N", "1a", 0.5227, 0.2813, 0.5074], ["N", "1a", 0.7169, 0.2603, 0.2937], ["N", "1a", 0.7607, 0.2909, 0.8215], ["N", "1a", 0.7819, 0.7835, 0.2664], ["N", "1a", 0.7899, 0.0287, 0.0453], ["N", "1a", 0.9761, 0.4908, 0.2299], ["N", "1a", 0.9912, 0.5409, 0.7499]], "relaxed_in": "r²SCAN", "starting_structure": "a calculated one from the Materials Project"}, "values": {"electron_mass_mₑ": 0.69, "electron_masses_by_direction_mₑ": {"at 10° from [011]": 0.59, "at 22° from the normal to the bc plane": 0.73, "at 22° from [01−1]": 0.79}, "electron_density_of_states_mass_mₑ": 0.69, "effective_density_of_conduction_states_at_300_K_per_cm3": 1.4e+19, "conduction_bottom_at": "Γ", "distance_to_the_next_conduction_band_eV": 0.59, "hole_mass_mₑ": 2.0, "hole_masses_by_direction_mₑ": {"at 4° from [101]": 1.1, "at 11° from [011]": 2.8, "at 11° from [110]": 5.0}, "hole_density_of_states_mass_mₑ": 3.3, "effective_density_of_valence_states_at_300_K_per_cm3": 1.5e+20, "valence_top_at": "near k = (0.26, 0.27, −0.29)", "distance_to_the_next_valence_band_eV": 0.06}, "ground_state": {"method": "r²SCAN", "program": "dft", "energy_above_hull_meV_per_atom": 2, "magnetic_order": "none"}, "run_times": {"this_property": ["r²SCAN single point with band energies, 6 runs (40 atoms, 3×3×3 k-mesh): from 30 s (bands at 1 k-point) to 5.8 min (bands at 320 k-points) on 16 vCPUs, summing to 15 min.", "BoltzTraP2, band interpolation and Boltzmann transport (40 atoms, 6 bands, 565 irreducible k-points): 6 s on 4 vCPUs (AMD EPYC).", "Together these used 4.1 vCPU-hours."]}}